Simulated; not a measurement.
{"series": "On amorphous AlOF, one Al atom takes 3 of an anionic ligand in exchange for the surface's halide", "what_changes": "the ligand", "about": "These values are gathered from the members' own records, and the series may have further members that aren't given here. A pair of members is compared in the methods that have both. The methods disagree on it if two put it in opposite orders, each by more than any stated margin, and it's otherwise too close to tell if one is within that margin. Signs are counted likewise. A percentage is null where the mean size is within the margin. Agreement between methods doesn't show that they're right.", "quantities": [{"quantity": "the energy to take up the last ligand from its acid, in eV", "methods_and_checks": ["A model of a step in thermal atomic layer etching. Materials and reagents are varied systematically, so this pair needn't be a known or workable etch. Each value is the energy of its equation's right side less the left, so a large positive one is a very unfavourable step. What isn't in square brackets is a gas. Each gas is the one written molecule, though some would condense or form dimers, as those of Al and Ga do strongly. Plane-wave PAW DFT, with no zero-point terms. Learned potentials proposed the structures, r²SCAN+rVV10 converged them, and any other method is a single point on those. RPBE has no dispersion term, so can put a state that dispersion binds, as it does a large adsorbed molecule, far too high. This sort missed our check against the temperatures at which chlorosilanes and TiCl₄ begin to etch fluoride powders, which tests only an order. Over 17 cases, the energy of an atom's whole removal from one flat face in r²SCAN+rVV10 put 28 of 38 like pairs (74%) in the measured order, where the mark was 75% and chance gives 50%. Those cases rest on seven slabs, and no other ligand or sort of surface was tested. With two or more ligands on the atom, one search alone can miss a far lower form. "], "members": [{"member": "Br", "note": "No reliable value was found."}, {"member": "CH₃", "note": "[Al with 2 CH₃] + CH₄ → [Al with 3 CH₃] + HF. It starts from a rebuilt surface, 0.21 eV below the prepared one in r²SCAN+rVV10, in which the Al atom has 4 F and 2 O as neighbours. An O and an F have also traded sites about 5 Å from that atom, which gives 0.05 eV of that gain. With 3 CH₃, 1 of the surface's own O has changed site. That state's energy includes this, on which the methods can differ much. With 3 CH₃, the Al atom has moved 3.2 Å from its place in the rebuilt surface, and is already partly removed. By a learned potential, the surface with 3 CH₃ on its Al atom and 3 F fewer is metastable by about 1.8 eV. Its own record lists a doubt.", "r²SCAN+rVV10": 4.14, "HSE06-D3(BJ)": 3.76, "rev-vdW-DF2": 3.6, "RPBE": 2.68, "ωB97M-V": 4.06}, {"member": "Cl", "note": "No reliable value was found."}, {"member": "C₂H₅", "note": "[Al with 2 C₂H₅] + C₂H₆ → [Al with 3 C₂H₅] + HF. It starts from a rebuilt surface, 0.21 eV below the prepared one in r²SCAN+rVV10, in which the Al atom has 4 F and 2 O as neighbours. An O and an F have also traded sites about 5 Å from that atom, which gives 0.05 eV of that gain. With 2 C₂H₅, 1 of the surface's own O has changed site. That state's energy includes this, on which the methods can differ much. With 3 C₂H₅, 1 of the surface's own O has changed site. That state's energy includes this, on which the methods can differ much. With 3 C₂H₅, the Al atom has moved 3.2 Å from its place in the rebuilt surface, and is already partly removed. By a learned potential, the surface with 3 C₂H₅ on its Al atom and 3 F fewer is metastable by about 1.7 eV. Its own record lists a doubt.", "r²SCAN+rVV10": 3.9, "HSE06-D3(BJ)": 3.52, "rev-vdW-DF2": 3.31, "RPBE": 2.56, "ωB97M-V": 3.77}, {"member": "H", "note": "No reliable value was found."}, {"member": "HCOO", "note": "[Al with 2 HCOO] + HCOOH → [Al with 3 HCOO] + HF. It starts from a rebuilt surface, 0.21 eV below the prepared one in r²SCAN+rVV10, in which the Al atom has 4 F and 2 O as neighbours. An O and an F have also traded sites about 5 Å from that atom, which gives 0.05 eV of that gain. With 2 HCOO, 1 of the surface's own O has changed site. That state's energy includes this, on which the methods can differ much. With 3 HCOO, 1 of the surface's own O has changed site. That state's energy includes this, on which the methods can differ much. By a learned potential, the surface with 2 HCOO on its Al atom and 2 F fewer is metastable by about 0.2 eV. Its own record lists a doubt.", "r²SCAN+rVV10": 0.68, "HSE06-D3(BJ)": 0.66, "rev-vdW-DF2": 0.73, "RPBE": 1.25, "ωB97M-V": 0.62}, {"member": "I", "note": "No reliable value was found."}, {"member": "Me₂amd", "note": "[Al with 2 Me₂amd] + H(Me₂amd) → [Al with 3 Me₂amd] + HF. It starts from a rebuilt surface, 0.21 eV below the prepared one in r²SCAN+rVV10, in which the Al atom has 4 F and 2 O as neighbours. An O and an F have also traded sites about 5 Å from that atom, which gives 0.05 eV of that gain. With 2 Me₂amd, 1 of the surface's own O has changed site. That state's energy includes this, on which the methods can differ much. With 3 Me₂amd, 1 of the surface's own O has changed site. That state's energy includes this, on which the methods can differ much. With 3 Me₂amd, the Al atom has moved 5.3 Å from its place in the rebuilt surface, and is already partly removed. Me₂amd is N,N'-dimethylacetamidinate. By a learned potential, the surface with 3 Me₂amd on its Al atom and 3 F fewer is metastable by about 1.3 eV. Its own record lists a doubt.", "r²SCAN+rVV10": 1.67, "HSE06-D3(BJ)": 1.5, "rev-vdW-DF2": 1.52, "RPBE": 1.43, "ωB97M-V": 1.7}, {"member": "NMe₂", "note": "[Al with 2 NMe₂] + HNMe₂ → [Al with 3 NMe₂] + HF. It starts from a rebuilt surface, 0.21 eV below the prepared one in r²SCAN+rVV10, in which the Al atom has 4 F and 2 O as neighbours. An O and an F have also traded sites about 5 Å from that atom, which gives 0.05 eV of that gain. With 2 NMe₂, 1 of the surface's own O has changed site. That state's energy includes this, on which the methods can differ much. With 3 NMe₂, 1 of the surface's own O has changed site. That state's energy includes this, on which the methods can differ much. With 3 NMe₂, the Al atom has moved 4.8 Å from its place in the rebuilt surface, and is already partly removed. NMe₂ is dimethylamide. By a learned potential, the surface with 3 NMe₂ on its Al atom and 3 F fewer is metastable by about 1.9 eV. Its own record lists a doubt.", "r²SCAN+rVV10": 2.93, "HSE06-D3(BJ)": 2.72, "rev-vdW-DF2": 2.84, "RPBE": 2.76, "ωB97M-V": 2.9}, {"member": "OCH₃", "note": "[Al with 2 OCH₃] + CH₃OH → [Al with 3 OCH₃] + HF. It starts from a rebuilt surface, 0.21 eV below the prepared one in r²SCAN+rVV10, in which the Al atom has 4 F and 2 O as neighbours. An O and an F have also traded sites about 5 Å from that atom, which gives 0.05 eV of that gain. With 2 OCH₃, 1 of the surface's own O has changed site. That state's energy includes this, on which the methods can differ much. With 3 OCH₃, 1 of the surface's own O has changed site. That state's energy includes this, on which the methods can differ much. Its own record lists a doubt.", "r²SCAN+rVV10": 0.34, "HSE06-D3(BJ)": 0.28, "rev-vdW-DF2": 0.33, "RPBE": 0.71, "ωB97M-V": 0.28}, {"member": "acac", "note": "No reliable value was found."}, {"member": "hfac", "note": "No reliable value was found."}], "agreement": {"margin": 0.03, "all methods but RPBE": {"on_each_member's_sign": {"agree": 6, "disagree": 0}, "on_each_pair's_order": {"agree": 15, "disagree": 0}}, "all methods": {"on_each_member's_sign": {"agree": 6, "disagree": 0}, "on_each_pair's_order": {"agree": 13, "disagree": 2}}, "HSE06-D3(BJ) against r²SCAN+rVV10": {"on_each_member's_sign": {"agree": 6, "disagree": 0}, "on_each_pair's_order": {"agree": 15, "disagree": 0}, "mean_difference": -0.203, "mean_absolute_difference_as_percent_of_the_mean_size": 8.9, "mean_absolute_difference_in_changes_between_members_as_percent_of_their_mean_size": 9.4}, "rev-vdW-DF2 against r²SCAN+rVV10": {"on_each_member's_sign": {"agree": 6, "disagree": 0}, "on_each_pair's_order": {"agree": 15, "disagree": 0}, "mean_difference": -0.222, "mean_absolute_difference_as_percent_of_the_mean_size": 10.5, "mean_absolute_difference_in_changes_between_members_as_percent_of_their_mean_size": 16.2}, "ωB97M-V against r²SCAN+rVV10": {"on_each_member's_sign": {"agree": 6, "disagree": 0}, "on_each_pair's_order": {"agree": 15, "disagree": 0}, "mean_difference": -0.055, "mean_absolute_difference_as_percent_of_the_mean_size": 2.9, "mean_absolute_difference_in_changes_between_members_as_percent_of_their_mean_size": 3.2}, "RPBE against r²SCAN+rVV10": {"on_each_member's_sign": {"agree": 6, "disagree": 0}, "on_each_pair's_order": {"agree": 13, "disagree": 2}, "mean_difference": -0.378, "mean_absolute_difference_as_percent_of_the_mean_size": 30.4, "mean_absolute_difference_in_changes_between_members_as_percent_of_their_mean_size": 51.3}}}, {"quantity": "the energy for the atom to leave with its ligands, in eV", "methods_and_checks": ["A model of a step in thermal atomic layer etching. Materials and reagents are varied systematically, so this pair needn't be a known or workable etch. Each value is the energy of its equation's right side less the left, so a large positive one is a very unfavourable step. What isn't in square brackets is a gas. Each gas is the one written molecule, though some would condense or form dimers, as those of Al and Ga do strongly. Plane-wave PAW DFT, with no zero-point terms. Learned potentials proposed the structures, r²SCAN+rVV10 converged them, and any other method is a single point on those. RPBE has no dispersion term, so can put a state that dispersion binds, as it does a large adsorbed molecule, far too high. This sort missed our check against the temperatures at which chlorosilanes and TiCl₄ begin to etch fluoride powders, which tests only an order. Over 17 cases, the energy of an atom's whole removal from one flat face in r²SCAN+rVV10 put 28 of 38 like pairs (74%) in the measured order, where the mark was 75% and chance gives 50%. Those cases rest on seven slabs, and no other ligand or sort of surface was tested. With two or more ligands on the atom, one search alone can miss a far lower form. "], "members": [{"member": "Br", "note": "No reliable value was found."}, {"member": "CH₃", "note": "[Al with 3 CH₃] → [vacancy] + Al(CH₃)₃. It starts from a rebuilt surface, 0.21 eV below the prepared one in r²SCAN+rVV10, in which the Al atom has 4 F and 2 O as neighbours. An O and an F have also traded sites about 5 Å from that atom, which gives 0.05 eV of that gain. With 3 CH₃, 1 of the surface's own O has changed site. That state's energy includes this, on which the methods can differ much. With 3 CH₃, the Al atom has moved 3.2 Å from its place in the rebuilt surface, and is already partly removed. Around the vacancy, 1 of the surface's own O has changed site. That state's energy includes this, on which the methods can differ much. By a learned potential, the surface with 3 CH₃ on its Al atom and 3 F fewer is metastable by about 1.8 eV. In r²SCAN+rVV10 the vacancy can heal by 0.8 eV. Its own record lists a doubt.", "r²SCAN+rVV10": 2.38, "HSE06-D3(BJ)": 2.45, "rev-vdW-DF2": 1.95, "RPBE": 0.67, "ωB97M-V": 2.31}, {"member": "Cl", "note": "No reliable value was found."}, {"member": "C₂H₅", "note": "[Al with 3 C₂H₅] → [vacancy] + Al(C₂H₅)₃. It starts from a rebuilt surface, 0.21 eV below the prepared one in r²SCAN+rVV10, in which the Al atom has 4 F and 2 O as neighbours. An O and an F have also traded sites about 5 Å from that atom, which gives 0.05 eV of that gain. With 3 C₂H₅, 1 of the surface's own O has changed site. That state's energy includes this, on which the methods can differ much. With 3 C₂H₅, the Al atom has moved 3.2 Å from its place in the rebuilt surface, and is already partly removed. Around the vacancy, 1 of the surface's own O has changed site. That state's energy includes this, on which the methods can differ much. By a learned potential, the surface with 3 C₂H₅ on its Al atom and 3 F fewer is metastable by about 1.7 eV. In r²SCAN+rVV10 the vacancy can heal by 0.8 eV. Its own record lists a doubt.", "r²SCAN+rVV10": 2.63, "HSE06-D3(BJ)": 2.71, "rev-vdW-DF2": 2.16, "RPBE": 0.48, "ωB97M-V": 2.57}, {"member": "H", "note": "No reliable value was found."}, {"member": "HCOO", "note": "[Al with 3 HCOO] → [vacancy] + Al(HCOO)₃. It starts from a rebuilt surface, 0.21 eV below the prepared one in r²SCAN+rVV10, in which the Al atom has 4 F and 2 O as neighbours. An O and an F have also traded sites about 5 Å from that atom, which gives 0.05 eV of that gain. With 3 HCOO, 1 of the surface's own O has changed site. That state's energy includes this, on which the methods can differ much. Around the vacancy, 1 of the surface's own O has changed site. That state's energy includes this, on which the methods can differ much. In r²SCAN+rVV10 the vacancy can heal by 0.8 eV. Its own record lists a doubt.", "r²SCAN+rVV10": 5.38, "HSE06-D3(BJ)": 5.12, "rev-vdW-DF2": 4.4, "RPBE": 1.63, "ωB97M-V": 5.38}, {"member": "I", "note": "No reliable value was found."}, {"member": "Me₂amd", "note": "[Al with 3 Me₂amd] → [vacancy] + Al(Me₂amd)₃. It starts from a rebuilt surface, 0.21 eV below the prepared one in r²SCAN+rVV10, in which the Al atom has 4 F and 2 O as neighbours. An O and an F have also traded sites about 5 Å from that atom, which gives 0.05 eV of that gain. With 3 Me₂amd, 1 of the surface's own O has changed site. That state's energy includes this, on which the methods can differ much. With 3 Me₂amd, the Al atom has moved 5.3 Å from its place in the rebuilt surface, and is already partly removed. Around the vacancy, 1 of the surface's own O has changed site. That state's energy includes this, on which the methods can differ much. By a learned potential, the surface with 3 Me₂amd on its Al atom and 3 F fewer is metastable by about 1.3 eV. In r²SCAN+rVV10 the vacancy can heal by 0.8 eV. Its own record lists a doubt.", "r²SCAN+rVV10": 4.0, "HSE06-D3(BJ)": 3.76, "rev-vdW-DF2": 3.11, "ωB97M-V": 4.07}, {"member": "NMe₂", "note": "[Al with 3 NMe₂] → [vacancy] + Al(NMe₂)₃. It starts from a rebuilt surface, 0.21 eV below the prepared one in r²SCAN+rVV10, in which the Al atom has 4 F and 2 O as neighbours. An O and an F have also traded sites about 5 Å from that atom, which gives 0.05 eV of that gain. With 3 NMe₂, 1 of the surface's own O has changed site. That state's energy includes this, on which the methods can differ much. With 3 NMe₂, the Al atom has moved 4.8 Å from its place in the rebuilt surface, and is already partly removed. Around the vacancy, 1 of the surface's own O has changed site. That state's energy includes this, on which the methods can differ much. By a learned potential, the surface with 3 NMe₂ on its Al atom and 3 F fewer is metastable by about 1.9 eV. In r²SCAN+rVV10 the vacancy can heal by 0.8 eV. Its own record lists a doubt.", "r²SCAN+rVV10": 4.03, "HSE06-D3(BJ)": 3.94, "rev-vdW-DF2": 3.19, "RPBE": 0.77, "ωB97M-V": 4.01}, {"member": "OCH₃", "note": "[Al with 3 OCH₃] → [vacancy] + Al(OCH₃)₃. It starts from a rebuilt surface, 0.21 eV below the prepared one in r²SCAN+rVV10, in which the Al atom has 4 F and 2 O as neighbours. An O and an F have also traded sites about 5 Å from that atom, which gives 0.05 eV of that gain. With 3 OCH₃, 1 of the surface's own O has changed site. That state's energy includes this, on which the methods can differ much. Around the vacancy, 1 of the surface's own O has changed site. That state's energy includes this, on which the methods can differ much. In r²SCAN+rVV10 the vacancy can heal by 0.8 eV. Its own record lists a doubt.", "r²SCAN+rVV10": 6.48, "HSE06-D3(BJ)": 6.26, "rev-vdW-DF2": 5.66, "RPBE": 3.28, "ωB97M-V": 6.44}, {"member": "acac", "note": "No reliable value was found."}, {"member": "hfac", "note": "[Al with 3 hfac] → [vacancy] + Al(hfac)₃. It starts from a rebuilt surface, 0.21 eV below the prepared one in r²SCAN+rVV10, in which the Al atom has 4 F and 2 O as neighbours. An O and an F have also traded sites about 5 Å from that atom, which gives 0.05 eV of that gain. With 3 hfac, 1 of the surface's own O has changed site. That state's energy includes this, on which the methods can differ much. With 3 hfac, the Al atom has moved 5.4 Å from its place in the rebuilt surface, and is already partly removed. Around the vacancy, 1 of the surface's own O has changed site. That state's energy includes this, on which the methods can differ much. By a learned potential, the surface with 3 hfac on its Al atom and 3 F fewer is metastable by about 0.6 eV. In r²SCAN+rVV10 the vacancy can heal by 0.8 eV. Its own record lists a doubt.", "r²SCAN+rVV10": 2.97, "HSE06-D3(BJ)": 2.45, "rev-vdW-DF2": 1.9, "RPBE": -1.39, "ωB97M-V": 2.83}]}, {"quantity": "the energy of the whole removal from this site, in eV", "methods_and_checks": ["A model of a step in thermal atomic layer etching. Materials and reagents are varied systematically, so this pair needn't be a known or workable etch. Each value is the energy of its equation's right side less the left, so a large positive one is a very unfavourable step. What isn't in square brackets is a gas. Each gas is the one written molecule, though some would condense or form dimers, as those of Al and Ga do strongly. Plane-wave PAW DFT, with no zero-point terms. Learned potentials proposed the structures, r²SCAN+rVV10 converged them, and any other method is a single point on those. RPBE has no dispersion term, so can put a state that dispersion binds, as it does a large adsorbed molecule, far too high. This sort missed our check against the temperatures at which chlorosilanes and TiCl₄ begin to etch fluoride powders, which tests only an order. Over 17 cases, the energy of an atom's whole removal from one flat face in r²SCAN+rVV10 put 28 of 38 like pairs (74%) in the measured order, where the mark was 75% and chance gives 50%. Those cases rest on seven slabs, and no other ligand or sort of surface was tested. With two or more ligands on the atom, one search alone can miss a far lower form. "], "members": [{"member": "Br", "note": "[surface] + 3 HBr → [vacancy] + AlBr₃ + 3 HF. It starts from a rebuilt surface, 0.21 eV below the prepared one in r²SCAN+rVV10, in which the Al atom has 4 F and 2 O as neighbours. An O and an F have also traded sites about 5 Å from that atom, which gives 0.05 eV of that gain. Around the vacancy, 1 of the surface's own O has changed site. That state's energy includes this, on which the methods can differ much. In r²SCAN+rVV10 the vacancy can heal by 0.8 eV. Its own record lists a doubt.", "r²SCAN+rVV10": 6.24, "HSE06-D3(BJ)": 5.62, "rev-vdW-DF2": 5.32, "RPBE": 3.39, "ωB97M-V": 6.07}, {"member": "CH₃", "note": "[surface] + 3 CH₄ → [vacancy] + Al(CH₃)₃ + 3 HF. It starts from a rebuilt surface, 0.21 eV below the prepared one in r²SCAN+rVV10, in which the Al atom has 4 F and 2 O as neighbours. An O and an F have also traded sites about 5 Å from that atom, which gives 0.05 eV of that gain. Around the vacancy, 1 of the surface's own O has changed site. That state's energy includes this, on which the methods can differ much. In r²SCAN+rVV10 the vacancy can heal by 0.8 eV. Its own record lists a doubt.", "r²SCAN+rVV10": 11.54, "HSE06-D3(BJ)": 10.81, "rev-vdW-DF2": 10.32, "RPBE": 8.4, "ωB97M-V": 11.19}, {"member": "Cl", "note": "[surface] + 3 HCl → [vacancy] + AlCl₃ + 3 HF. It starts from a rebuilt surface, 0.21 eV below the prepared one in r²SCAN+rVV10, in which the Al atom has 4 F and 2 O as neighbours. An O and an F have also traded sites about 5 Å from that atom, which gives 0.05 eV of that gain. Around the vacancy, 1 of the surface's own O has changed site. That state's energy includes this, on which the methods can differ much. In r²SCAN+rVV10 the vacancy can heal by 0.8 eV. Its own record lists a doubt.", "r²SCAN+rVV10": 6.24, "HSE06-D3(BJ)": 5.7, "rev-vdW-DF2": 5.31, "RPBE": 3.41, "ωB97M-V": 6.07}, {"member": "C₂H₅", "note": "[surface] + 3 C₂H₆ → [vacancy] + Al(C₂H₅)₃ + 3 HF. It starts from a rebuilt surface, 0.21 eV below the prepared one in r²SCAN+rVV10, in which the Al atom has 4 F and 2 O as neighbours. An O and an F have also traded sites about 5 Å from that atom, which gives 0.05 eV of that gain. Around the vacancy, 1 of the surface's own O has changed site. That state's energy includes this, on which the methods can differ much. In r²SCAN+rVV10 the vacancy can heal by 0.8 eV. Its own record lists a doubt.", "r²SCAN+rVV10": 11.83, "HSE06-D3(BJ)": 11.11, "rev-vdW-DF2": 10.58, "RPBE": 8.79, "ωB97M-V": 11.49}, {"member": "H", "note": "[surface] + 3 H₂ → [vacancy] + AlH₃ + 3 HF. It starts from a rebuilt surface, 0.21 eV below the prepared one in r²SCAN+rVV10, in which the Al atom has 4 F and 2 O as neighbours. An O and an F have also traded sites about 5 Å from that atom, which gives 0.05 eV of that gain. Around the vacancy, 1 of the surface's own O has changed site. That state's energy includes this, on which the methods can differ much. In r²SCAN+rVV10 the vacancy can heal by 0.8 eV. Its own record lists a doubt.", "r²SCAN+rVV10": 10.91, "HSE06-D3(BJ)": 10.05, "rev-vdW-DF2": 9.7, "RPBE": 7.59, "ωB97M-V": 10.46}, {"member": "HCOO", "note": "[surface] + 3 HCOOH → [vacancy] + Al(HCOO)₃ + 3 HF. It starts from a rebuilt surface, 0.21 eV below the prepared one in r²SCAN+rVV10, in which the Al atom has 4 F and 2 O as neighbours. An O and an F have also traded sites about 5 Å from that atom, which gives 0.05 eV of that gain. Around the vacancy, 1 of the surface's own O has changed site. That state's energy includes this, on which the methods can differ much. In r²SCAN+rVV10 the vacancy can heal by 0.8 eV. Its own record lists a doubt.", "r²SCAN+rVV10": 5.36, "HSE06-D3(BJ)": 5.08, "rev-vdW-DF2": 4.6, "RPBE": 3.17, "ωB97M-V": 5.22}, {"member": "I", "note": "[surface] + 3 HI → [vacancy] + AlI₃ + 3 HF. It starts from a rebuilt surface, 0.21 eV below the prepared one in r²SCAN+rVV10, in which the Al atom has 4 F and 2 O as neighbours. An O and an F have also traded sites about 5 Å from that atom, which gives 0.05 eV of that gain. Around the vacancy, 1 of the surface's own O has changed site. That state's energy includes this, on which the methods can differ much. In r²SCAN+rVV10 the vacancy can heal by 0.8 eV. Its own record lists a doubt.", "r²SCAN+rVV10": 6.52, "HSE06-D3(BJ)": 5.8, "rev-vdW-DF2": 5.6, "RPBE": 3.62, "ωB97M-V": 6.38}, {"member": "Me₂amd", "note": "[surface] + 3 H(Me₂amd) → [vacancy] + Al(Me₂amd)₃ + 3 HF. It starts from a rebuilt surface, 0.21 eV below the prepared one in r²SCAN+rVV10, in which the Al atom has 4 F and 2 O as neighbours. An O and an F have also traded sites about 5 Å from that atom, which gives 0.05 eV of that gain. Around the vacancy, 1 of the surface's own O has changed site. That state's energy includes this, on which the methods can differ much. In r²SCAN+rVV10 the vacancy can heal by 0.8 eV. Its own record lists a doubt.", "r²SCAN+rVV10": 6.5, "HSE06-D3(BJ)": 5.97, "rev-vdW-DF2": 5.51, "RPBE": 4.35, "ωB97M-V": 6.35}, {"member": "NMe₂", "note": "[surface] + 3 HNMe₂ → [vacancy] + Al(NMe₂)₃ + 3 HF. It starts from a rebuilt surface, 0.21 eV below the prepared one in r²SCAN+rVV10, in which the Al atom has 4 F and 2 O as neighbours. An O and an F have also traded sites about 5 Å from that atom, which gives 0.05 eV of that gain. Around the vacancy, 1 of the surface's own O has changed site. That state's energy includes this, on which the methods can differ much. In r²SCAN+rVV10 the vacancy can heal by 0.8 eV. Its own record lists a doubt.", "r²SCAN+rVV10": 8.74, "HSE06-D3(BJ)": 8.22, "rev-vdW-DF2": 7.61, "RPBE": 6.18, "ωB97M-V": 8.49}, {"member": "OCH₃", "note": "[surface] + 3 CH₃OH → [vacancy] + Al(OCH₃)₃ + 3 HF. It starts from a rebuilt surface, 0.21 eV below the prepared one in r²SCAN+rVV10, in which the Al atom has 4 F and 2 O as neighbours. An O and an F have also traded sites about 5 Å from that atom, which gives 0.05 eV of that gain. Around the vacancy, 1 of the surface's own O has changed site. That state's energy includes this, on which the methods can differ much. In r²SCAN+rVV10 the vacancy can heal by 0.8 eV. Its own record lists a doubt.", "r²SCAN+rVV10": 7.13, "HSE06-D3(BJ)": 6.71, "rev-vdW-DF2": 6.07, "RPBE": 4.46, "ωB97M-V": 6.91}, {"member": "acac", "note": "[surface] + 3 Hacac → [vacancy] + Al(acac)₃ + 3 HF. It starts from a rebuilt surface, 0.21 eV below the prepared one in r²SCAN+rVV10, in which the Al atom has 4 F and 2 O as neighbours. An O and an F have also traded sites about 5 Å from that atom, which gives 0.05 eV of that gain. Around the vacancy, 1 of the surface's own O has changed site. That state's energy includes this, on which the methods can differ much. In r²SCAN+rVV10 the vacancy can heal by 0.8 eV. Its own record lists a doubt.", "r²SCAN+rVV10": 4.35, "HSE06-D3(BJ)": 4.06, "rev-vdW-DF2": 3.69, "RPBE": 2.59, "ωB97M-V": 4.07}, {"member": "hfac", "note": "[surface] + 3 Hhfac → [vacancy] + Al(hfac)₃ + 3 HF. It starts from a rebuilt surface, 0.21 eV below the prepared one in r²SCAN+rVV10, in which the Al atom has 4 F and 2 O as neighbours. An O and an F have also traded sites about 5 Å from that atom, which gives 0.05 eV of that gain. Around the vacancy, 1 of the surface's own O has changed site. That state's energy includes this, on which the methods can differ much. In r²SCAN+rVV10 the vacancy can heal by 0.8 eV. Its own record lists a doubt.", "r²SCAN+rVV10": 4.02, "HSE06-D3(BJ)": 3.77, "rev-vdW-DF2": 3.37, "RPBE": 2.34, "ωB97M-V": 3.82}], "agreement": {"margin": 0.03, "all methods but RPBE": {"on_each_member's_sign": {"agree": 12, "disagree": 0}, "on_each_pair's_order": {"agree": 64, "disagree": 1, "too_close_to_tell": 1}}, "all methods": {"on_each_member's_sign": {"agree": 12, "disagree": 0}, "on_each_pair's_order": {"agree": 64, "disagree": 1, "too_close_to_tell": 1}}, "HSE06-D3(BJ) against r²SCAN+rVV10": {"on_each_member's_sign": {"agree": 12, "disagree": 0}, "on_each_pair's_order": {"agree": 64, "disagree": 0, "too_close_to_tell": 2}, "mean_difference": -0.54, "mean_absolute_difference_as_percent_of_the_mean_size": 7.2, "mean_absolute_difference_in_changes_between_members_as_percent_of_their_mean_size": 7.6}, "rev-vdW-DF2 against r²SCAN+rVV10": {"on_each_member's_sign": {"agree": 12, "disagree": 0}, "on_each_pair's_order": {"agree": 64, "disagree": 0, "too_close_to_tell": 2}, "mean_difference": -0.975, "mean_absolute_difference_as_percent_of_the_mean_size": 13.1, "mean_absolute_difference_in_changes_between_members_as_percent_of_their_mean_size": 8.0}, "ωB97M-V against r²SCAN+rVV10": {"on_each_member's_sign": {"agree": 12, "disagree": 0}, "on_each_pair's_order": {"agree": 64, "disagree": 0, "too_close_to_tell": 2}, "mean_difference": -0.238, "mean_absolute_difference_as_percent_of_the_mean_size": 3.2, "mean_absolute_difference_in_changes_between_members_as_percent_of_their_mean_size": 3.6}, "RPBE against r²SCAN+rVV10": {"on_each_member's_sign": {"agree": 12, "disagree": 0}, "on_each_pair's_order": {"agree": 64, "disagree": 0, "too_close_to_tell": 2}, "mean_difference": -2.59, "mean_absolute_difference_as_percent_of_the_mean_size": 34.8, "mean_absolute_difference_in_changes_between_members_as_percent_of_their_mean_size": 20.2}}}]}